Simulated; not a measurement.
{"formula": "GeIrTe", "space_group": "P2_1/c", "property": "Seebeck coefficient against doping and temperature", "of": {"carriers": "holes"}, "method": {"name": "Boltzmann equation at a constant relaxation time, on HSE06's bands with spin–orbit coupling, as our own script fitted them to its levels and r²SCAN's", "program": "The DFT code and BoltzTraP2 26.3.1", "known_error": "In our tests on 16 doped crystals with gaps under 1 eV in r²SCAN, it missed 66 measured coefficients by 20 μV/K in the median, and nine in ten by under 70."}, "notes": ["Each mass is that of one parabolic band with as many holes and the same conductivity or Seebeck coefficient.", "The values without an axis are for grains of all orientations side by side. In so low a symmetry the axes are the conductivity's principal ones, which are found anew at each doping and temperature.", "While one sign of carrier conducts, the coefficient depends on how the relaxation time changes with energy, and not on its length. The second set of values has scattering in proportion to the density of states, which in doped crystals missed measurements by more, nearly always falling short, and sometimes had the wrong sign.", "Doping only moves the Fermi level in the static crystal's bands, which is crude at 10²¹ per cm³. Phonon drag and polarons are left out, and whether the crystal can be so doped or so heated isn't calculated."], "caution": "The crystal's structure or ground state is in some doubt; see the notes after the results.", "structure": {"cell": {"a": 6.438, "b": 6.381, "c": 6.502, "beta": 114.48}, "sites": [["Ge", "4e", 0.1467, 0.1492, 0.3328], ["Ir", "4e", 0.2194, 0.0087, 0.7076], ["Te", "4e", 0.3404, 0.6218, 0.6352]], "relaxed_in": "r²SCAN", "starting_structure": "a calculated one from the Alexandria database"}, "values": {"net_doping_per_cm3": [1e+18, 1e+19, 1e+20, 1e+21], "seebeck_coefficient_microvolt_per_K": {"300 K": [516, 322, 150, 54], "600 K": [631, 434, 245, 102], "900 K": [696, 501, 308, 139]}, "seebeck_coefficient_with_scattering_by_density_of_states_microvolt_per_K": {"300 K": [441, 249, 95, 2], "600 K": [546, 349, 163, 23], "900 K": [607, 412, 218, 56]}, "seebeck_coefficient_by_axis_microvolt_per_K": {"best conducting": {"300 K": [513, 318, 146, 39], "600 K": [618, 421, 231, 82], "900 K": [678, 482, 288, 119]}, "second": {"300 K": [524, 329, 155, 67], "600 K": [644, 447, 259, 110], "900 K": [706, 512, 318, 143]}, "third": {"300 K": [521, 326, 158, 88], "600 K": [676, 479, 295, 155], "900 K": [753, 563, 370, 193]}}, "conductivity_over_relaxation_time_1e18_per_ohm_m_s": {"300 K": [0.073, 0.73, 6.9, 52], "600 K": [0.063, 0.62, 6.0, 46], "900 K": [0.051, 0.51, 5.0, 40]}, "conductivity_over_relaxation_time_by_axis_1e18_per_ohm_m_s": {"best conducting": {"300 K": [0.15, 1.4, 14, 87], "600 K": [0.12, 1.2, 11, 74], "900 K": [0.089, 0.89, 8.5, 62]}, "second": {"300 K": [0.055, 0.55, 5.4, 49], "600 K": [0.051, 0.51, 5.0, 43], "900 K": [0.045, 0.44, 4.4, 37]}, "third": {"300 K": [0.018, 0.18, 1.7, 21], "600 K": [0.019, 0.19, 1.9, 21], "900 K": [0.02, 0.2, 2.0, 21]}}, "undoped_seebeck_coefficient_microvolt_per_K": {"600 K": 352, "900 K": 252}, "undoped_seebeck_coefficient_with_scattering_by_density_of_states_microvolt_per_K": {"600 K": 171, "900 K": 282}, "undoped_seebeck_coefficient_by_axis_microvolt_per_K": {"best conducting": {"600 K": 710, "900 K": 484}, "second": {"600 K": 216, "900 K": 190}, "third": {"600 K": -441, "900 K": -203}}, "undoped_conductivity_over_relaxation_time_1e18_per_ohm_m_s": {"600 K": 2.5e-05, "900 K": 0.0041}, "undoped_conductivity_over_relaxation_time_by_axis_1e18_per_ohm_m_s": {"best conducting": {"600 K": 3.9e-05, "900 K": 0.0059}, "second": {"600 K": 2.2e-05, "900 K": 0.0037}, "third": {"600 K": 1.4e-05, "900 K": 0.0025}}, "undoped_carriers_of_each_sign_per_cm3": {"600 K": 250000000000000.0, "900 K": 5.1e+16}, "fermi_level_below_the_valence_band_top_eV": {"300 K": [-0.08, -0.02, 0.06, 0.22], "600 K": [-0.24, -0.12, 0.01, 0.2], "900 K": [-0.43, -0.25, -0.06, 0.16]}, "conductivity_mass_in_electron_masses": {"300 K": [0.38, 0.39, 0.41, 0.54], "600 K": [0.45, 0.45, 0.47, 0.61], "900 K": [0.55, 0.55, 0.57, 0.7]}, "seebeck_mass_in_electron_masses": {"300 K": [1.2, 1.2, 1.3, 1.8], "600 K": [1.5, 1.5, 1.5, 1.8], "900 K": [1.6, 1.6, 1.7, 1.8]}, "highest_power_factor_over_relaxation_time_1e10_W_per_m_K2_s": {"300 K": 18, "600 K": 50, "900 K": 79}, "doping_at_that_power_factor_per_cm3": {"300 K": 5e+20, "600 K": 6e+20, "900 K": 8e+20}, "seebeck_coefficient_at_that_power_factor_microvolt_per_K": {"300 K": 74, "600 K": 130, "900 K": 157}, "with_a_coefficient_of_at_least_100_microvolt_per_K": {"highest_power_factor_over_relaxation_time_1e10_W_per_m_K2_s": {"300 K": 16}, "doping_at_that_power_factor_per_cm3": {"300 K": 3e+20}, "seebeck_coefficient_at_that_power_factor_microvolt_per_K": {"300 K": 100}}, "gap_of_these_bands_eV": 1.32}, "ground_state": {"method": "r²SCAN", "program": "dft", "energy_above_hull_meV_per_atom": 0, "magnetic_order": "none"}, "notes_on_the_results": {"notes": ["The bands are r²SCAN's, corrected by a fit to HSE06's own levels at 51 k-points. Near the edges the fit misses a point that is left out of it by about 5 meV, on average.", "The bands have a gap of 1.32 eV, against a gap of 0.94 eV in r²SCAN with spin–orbit coupling.", "Within 0.3 eV of their top, the valence bands have maxima at a point near k = (0.1, 0, 0.35) (2 valleys), at a point near k = (0.52, 0, −0.25) (2 valleys, 0.02 eV lower), at the zone-boundary point k = (0.5, 0, 0) (one valley, 0.14 eV lower), at the zone-boundary point k = (0, 0.5, 0.5) (one valley, 0.15 eV lower) and further off at other points. Here k is in the reciprocal axes of the conventional cell. Valleys with a barrier of under 15 meV between them count as one. Where two bands cross, the interpolation can make the crossing look like a valley.", "The sums count the calculated bands' states within 1.2 eV of the band edges, with BoltzTraP2's limit on the Fermi function's argument (fd._FD_XMAX) set to 60. For the second set, our script finds the mean squared velocity at each energy in bins of 0.005 meV, on up to eight randomly shifted k-meshes.", "BoltzTraP2 interpolated the bands from 570 k-points that symmetry leaves distinct, and misses further points near the edges by about 3 meV. As a check, the sums were repeated with those further points in the interpolation, with other random shifts. That changes the given tables of Seebeck coefficients and conductivities by 2% or less, with a coefficient's size taken as at least 86 μV/K and at most 500.", "The undoped values hang on the gap, and the coefficient above all on the assumption that electrons and holes have the same relaxation time. At 600 and 900 K they hold only for a perfect crystal, since a real one's defects can outnumber so few carriers. At 300 K so few carriers cross the gap that they aren't given.", "The highest power factor is sought among the dopings of 10¹⁷ to 10²¹ per cm³ that give the coefficient the carriers' own sign, and leave the Fermi level within 0.5 eV of the gap. At 300 K its coefficient is under 100 μV/K in size, so the carriers' own conduction of heat would leave a poor thermoelectric.", "The remaining notes are on the crystal's structure and ground state.", "Learned potentials relaxed some other structures of this formula and put them higher, and DFT didn't calculate them, so one may still be lower.", "Without spin–orbit coupling, a narrow gap in r²SCAN of a compound of Sb, Te, Hg or Tl can be too wide as well as too narrow."]}, "run_times": {"this_property": ["r²SCAN+SOC single point with band energies, 12 runs (12 atoms, 72 k-points): from 17 s (bands at 9 k-points) to 48 s (bands at 71 k-points) on 16 vCPUs (AMD EPYC), summing to 7.2 min.", "Gaussian-process model of a hybrid's correction to the bands, 4 runs: 2 s each on 4 vCPUs (Intel Xeon), summing to 8 s.", "HSE06+SOC single point with band energies, 6 runs (12 atoms, 20 k-points, light settings): from 64 s (bands at 6 k-points) to 74 s (bands at 9 k-points) on 32 vCPUs (AMD EPYC), summing to 6.7 min.", "BoltzTraP2, band interpolation and Boltzmann transport, 2 runs (12 atoms, 10 bands): 13 s (570 irreducible k-points) and 19 s (610 irreducible k-points) on 4 vCPUs (AMD EPYC).", "BoltzTraP2, band interpolation and search for valleys (12 atoms, 10 bands, 570 irreducible k-points): 4 s on 4 vCPUs (Intel Xeon).", "Together these used 5.6 vCPU-hours."]}}